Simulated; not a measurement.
{"formula": "CsIn2PuBr6", "space_group": "P1", "property": "band gap", "method": {"name": "HSE06, without phonons or spin–orbit coupling", "program": "dft", "known_error": "We have no test on such magnets, and in our tests on four magnetic dioxides of actinides HSE06 missed the measured gap by 0.3 eV on average."}, "notes": ["The least direct gap is taken within one spin.", "Spin–orbit coupling, which is left out, splits a partly filled f shell, and may change this gap markedly.", "Coordinates of k are in the reciprocal axes of the conventional cell.", "The remaining notes are on the crystal's structure and ground state.", "A partly filled 5f shell has several states in r²SCAN, and a calculation can end in one that is up to 0.1 eV per atom above the lowest, with another gap and another ranking of the magnetic orders. An order of the 5f electrons can distort a crystal far more here than it really does: in our tests it strained a cubic one by 3.5%.", "r²SCAN puts the filled 5f levels of plutonium too high and the empty ones too low, so the real gap may be much wider than r²SCAN's, as it was by 1.5 to 2 eV in our tests of three dioxides.", "r²SCAN+rVV10 can choose the wrong magnetic order, or give one to a crystal that really has none."], "caution": "The crystal's structure or ground state is in some doubt; see the notes after the results.", "structure": {"cell": {"a": 7.325, "b": 7.396, "c": 8.649, "alpha": 66.55, "beta": 69.25, "gamma": 61.39}, "sites": [["Cs", "1a", 0, 0, 0], ["In", "1a", 0.286, 0.2655, 0.2074], ["In", "1a", 0.8633, 0.6849, 0.7234], ["Pu", "1a", 0.6087, 0.3555, 0.5168], ["Br", "1a", 0.0372, 0.1137, 0.5638], ["Br", "1a", 0.2414, 0.5963, 0.3628], ["Br", "1a", 0.4898, 0.578, 0.7699], ["Br", "1a", 0.5034, 0.0588, 0.8428], ["Br", "1a", 0.6674, 0.0063, 0.4064], ["Br", "1a", 0.8095, 0.5482, 0.1803]], "relaxed_in": "r²SCAN+rVV10", "starting_structure": "a calculated one from the Alexandria database"}, "values": {"band_gap_eV": 2.73, "gap_type": "indirect, but nearly direct", "valence_top_at": "zone-boundary point k = (0, 0.5, 0.5)", "conduction_bottom_at": "zone-boundary point k = (0.5, 0.5, 0.5)", "least_direct_gap_eV": 2.75, "least_direct_gap_at": "zone-boundary point k = (0, 0.5, 0.5)", "band_gap_with_spin_orbit_eV": null}, "ground_state": {"method": "r²SCAN+rVV10", "program": "dft", "energy_above_hull_meV_per_atom": 64, "band_gap_eV": 1.01, "band_gap_with_spin_orbit_eV": 0.87, "magnetic_order": "ferromagnetic", "kind_of_order_is_decided_in_this_method": false}, "notes_on_the_results": {"notes": ["Both edges belong to the majority spin.", "HSE06 with spin–orbit coupling isn't set up here for magnets. The change that the coupling makes in r²SCAN+rVV10 would leave a gap of 2.59 eV, but what it does to this partly filled shell there needn't hold in HSE06.", "The remaining notes are on the crystal's structure and ground state.", "The crystal's relaxation began in space group R3 with 10 atoms in the primitive cell, and didn't keep that symmetry.", "The ground state's moments on plutonium are the spins alone, without the orbital moments that spin–orbit coupling brings. The real moments on plutonium, and their order, may be quite different, or they may vanish.", "The magnetic order is undecided, since the lowest states are too close to rank with confidence."]}, "run_times": {"this_property": ["HSE06 single point with band energies, 2 runs (10 atoms, 3×3×3 k-mesh, bands at 9 k-points, spin-polarised): 13 to 17 min each on 16 vCPUs (Intel Xeon).", "PBEsol+U single point, 2 runs (10 atoms, 8 k-points, spin-polarised): 15 to 37 s each on 4 vCPUs (Intel Xeon).", "PBEsol+U search for the lowest filling of the orbitals (10 atoms, 8 k-points, spin-polarised, light settings): 63 s on 4 vCPUs (Intel Xeon).", "Together these used 8.0 vCPU-hours."]}}